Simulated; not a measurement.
{"formula": "CdInPSe", "space_group": "R3m", "property": "point defect", "of": {"defect": "Cr on In's site"}, "method": {"name": "r²SCAN+rVV10 supercell at one k-point, searched from several starting structures in PBEsol, corrected for its size, and set against HSE06's band edges", "program": "VASP 6.6.1, with our DFT code for the band edges and the permittivity, and pydefect 0.10.1 for the correction", "known_error": "Twenty-nine levels of Ti to Cu, nearly all in tetrahedral semiconductors, were 0.2 eV from measured ones on average, but both in gaps of over 3.5 eV were 0.8 too high; formation energies were 0.5 eV off for Schottky and Frenkel pairs, nearly all in halides, and a like calculation of neutral oxygen vacancies was 0.8 eV off."}, "notes": ["Charges from +3 to −3 were calculated, in a supercell of 48 atoms whose images lie 11.2 Å apart. There, at one mean-value k-point, away from Γ, VASP relaxed 40 defect structures with PBEsol, and then, with r²SCAN+rVV10, the best at each charge that the defect held. A relaxation stops, often at its first step in the second functional, once it is predicted to gain under 4 meV more in the first or 8 meV in the second, and that gain is counted. One that runs out of steps may have up to 50 meV left. The size correction (after Kumagai and Oba) uses a static permittivity of 11.3 to 11.4 by axis."], "caution": "Some of these results are doubtful; see the notes after them.", "values": {"host_band_gap_eV": 1.36, "stable_charges": [1, 0, -1], "further_charges_may_be_stable": true, "transition_levels": [{"charges": "+1/0", "above_valence_band_eV": 0.41, "below_conduction_band_eV": 0.95}, {"charges": "0/-1", "above_valence_band_eV": 1.27, "below_conduction_band_eV": 0.09}], "formation_energy_with_fermi_level_at_valence_band_top_eV": {"+1": 1.26, "0": 1.68, "-1": 2.94, "-2": 4.93}, "formation_energy_with_fermi_level_in_mid_gap_eV": 1.68, "growth_for_these_energies": {"favours_the_defect": "most", "chemical_potentials_from_elements_at_0_K_eV": {"Cr": -0.46, "In": 0.0}, "in_equilibrium_with": ["the phases into which the crystal would decompose, in its place", "solid InP from the Materials Project", "solid CrP from the Materials Project"]}, "unpaired_electrons": {"+1": 2, "0": 3, "-1": 4}, "capture_of_a_carrier": {"charge_before": 1, "captures": "electron", "zero_phonon_line_eV": 0.95, "relaxation_energy_eV": 0.25, "mean_phonon_energy_meV": 28, "huang_rhys_factor": 8.8, "classical_barrier_to_nonradiative_capture_eV": 0.5, "emission_peak_if_radiative_eV": 0.7, "emission_width_at_300_K_eV": 0.28}}, "structure": {"cell": {"a": 4.211, "c": 20.953}, "sites": [["Cd", "3a", 0, 0, 0], ["In", "3a", 0, 0, 0.4903], ["P", "3a", 0, 0, 0.1207], ["Se", "3a", 0, 0, 0.6165]], "relaxed_in": "r²SCAN+rVV10", "starting_structure": "a calculated one, made by putting other elements into a structure from the Materials Project or the Crystallography Open Database and relaxing it with the learned potential PET-OMat"}, "ground_state": {"method": "r²SCAN+rVV10", "program": "our DFT code", "energy_above_hull_meV_per_atom": 18, "magnetic_order": "none"}, "notes_on_the_results": {"notes": ["Aligned by the mean electrostatic potential, HSE06's valence-band top lies 0.24 eV below r²SCAN+rVV10's, and its conduction-band bottom 0.17 eV above r²SCAN+rVV10's, whose gap is 0.96 eV with the supercell's settings. Unless it is said below, a deep level stays put while those edges move, so its depth changes by that edge's shift.", "At a charge of +1, with two unpaired electrons and 82% of the atoms' spin on one Cr, it has 3 P at 2.34 Å and 1 Se at 2.37 Å, where In had 3 P at 2.55 Å and 1 Se at 2.64 Å. At a charge of 0, with three unpaired electrons and 87% of the atoms' spin on one Cr, it has 3 P at 2.37 Å and 1 Se at 2.43 Å, where In had 3 P at 2.55 Å and 1 Se at 2.64 Å. At a charge of −1, with four unpaired electrons and 90% of the atoms' spin on one Cr, it has 3 P at 2.41 Å and 1 Se at 2.51 Å, where In had 3 P at 2.55 Å and 1 Se at 2.64 Å.", "These energies put the crystal 18 meV per atom above its competing phases of other formulas, which is within the functional's error, so it is taken as level with them, which narrows the chemical potentials' range or fixes them.", "At a charge of +1 the defect can capture an electron from the conduction-band bottom, which frees 0.95 eV. The atoms then move, by 2.6 amu^½ Å in mass-weighted distance, and give 0.25 eV to phonons, so the emission peaks at 0.70 eV. Of that relaxation, 0.05 eV is the correction for the cell's size, mostly for the ions' polarisation beyond it. The motion and its forces are only those within the cell. By the forces that set off that motion, the phonons' mean energy is 28 meV, and so the Huang–Rhys factor is 8.8. That makes the band 0.20 eV wide at half its height in the cold, and 0.28 eV at 300 K. The two states' parabolas cross 0.50 eV up, which is the classical barrier to capture without light. Any error in HSE06's gap passes into these energies. Stiff modes rule the phonons' mean energy, so the Huang–Rhys factor is a lower bound. This isn't the light of a transition within Cr's own d or f shells, which wasn't calculated. In our tests in GaN, this method's emission peaks were 0.15 to 0.9 eV too low.", "At a charge of +1 at least one starting structure didn't settle, or rearranged the whole cell, and is left out. Where Cr has a partly filled d or f shell, its levels are less sure, since r²SCAN misplaces such a shell. At a charge of +3 a state with two unpaired electrons lay lowest in PBEsol, but had some of its charge in a band. So the one that was kept, with no unpaired electrons, may be an excited state, and that charge more stable than it seems.", "With the Fermi level at the valence-band top, the formation energy is 2.66 eV at a charge of +3 and 9.64 eV at −3. By these runs those charges are never stable, and in a larger cell the defect may not keep them.", "At a charge of −2, where it isn't stable, the last carriers may be the band's own, which only so small a cell holds near the defect. The level (0/−1) lies inside r²SCAN's own conduction band, and would leave the gap if it moved with that edge to HSE06's. The level (0/−1) lies so near the conduction-band bottom that the charge −1 may not be stable. Only the nearest neighbours are listed, so longer bonds may be left out.", "The remaining notes are on the crystal's structure and ground state.", "At its size, the gap in r²SCAN+rVV10 is typically 20 to 40% too narrow, by our tests, and can be under half the real one."]}, "run_times": {"this_property": ["Our DFT code, r²SCAN single point, 2 runs (4 atoms): 6 s (108 k-points) and 8 s (392 k-points) on 4 vCPUs (AMD EPYC).", "Our DFT code, r²SCAN single point with band energies, 5 runs (4 atoms): from 7 s (242 k-points, bands at 12 k-points) to 17 s (242 k-points, bands at 150 k-points) on 4 vCPUs (AMD EPYC), summing to 50 s.", "Our DFT code, HSE06 single point with band energies (4 atoms, 196 k-points, bands at 1 k-point): 36 s on 16 vCPUs (AMD EPYC).", "Our DFT code, r²SCAN DFPT Γ-point phonons, permittivity and Born charges with their ground state (4 atoms, 242 k-points, 1,323-point k-mesh for the density and further k-points of its own for the field's response): 41 s on 16 vCPUs (AMD EPYC).", "pydefect, finite-size charge corrections, 45 runs: 2 to 3 s each on 4 vCPUs, summing to 96 s.", "Its runs, timed or not, include those on the perfect crystal, and any on an element, but not those behind its hull of competing phases."]}}